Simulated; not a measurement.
{"formula": "Ag2Bi2PdO6", "space_group": "C2/m", "property": "refractive index and optical absorption", "method": {"name": "r²SCAN by independent particles, moved to HSE06's gap, without excitons, local fields, phonons or spin–orbit coupling", "program": "dft", "known_error": "In our tests on 54 crystals with direct gaps over 1.2 eV, it missed the refractive index measured below the gap by 3% on average, while Abbe numbers were about a quarter too high, and absorption near the edge was often only half the measured."}, "notes": ["If p, d or f levels of Bi form a band edge, spin–orbit coupling mixes them, which can brighten a weak or forbidden transition, though not one that parity forbids.", "The onsets share the error of HSE06's gap. We have no test on such crystals, and in our tests on nine compounds of Pd, Pt or Ir without moments, none an oxide, fluoride or chloride, HSE06 missed the measured gap by 0.3 eV on average, either way.", "Coordinates of k are in the reciprocal axes of the conventional cell.", "The remaining notes are on the crystal's structure and ground state.", "r²SCAN puts Cu's and Ag's filled d levels too high, so such a compound's gap is typically 0.8 to 1.5 eV too narrow, and can close."], "caution": "Some of these results are doubtful; see the notes after them.", "values": {"refractive_index_at_long_wavelengths": 2.58, "electronic_permittivity": 6.64, "refractive_index_at_589_nm": 3.06, "refractive_index_at_589_nm_by_polarisation": {"nearly perpendicular to the ab plane": 2.6, "at 10° from a": 2.98, "along b": 3.54}, "birefringence_at_long_wavelengths": 0.254, "birefringence_at_589_nm": 0.938, "abbe_number": null, "onset_of_direct_absorption_at_1_per_μm_eV": 1.67, "onset_above_band_gap_eV": 0.29, "onset_of_direct_absorption_at_10_per_μm_eV": 2.21, "direct_absorption_at_589_nm_per_μm": 5.8, "efficiency_of_an_ideal_solar_cell_0.5_μm_thick_by_direct_absorption_percent": 23.1}, "structure": {"cell": {"a": 5.729, "b": 10.833, "c": 6.19, "beta": 94.27}, "sites": [["Ag", "4g", 0, 0.1335, 0], ["Bi", "4h", 0, 0.3434, 0.5], ["Pd", "2c", 0, 0, 0.5], ["O", "4i", 0.3211, 0, 0.6614], ["O", "8j", 0.1304, 0.136, 0.3197]], "relaxed_in": "r²SCAN", "starting_structure": "a calculated one from the Alexandria database"}, "ground_state": {"method": "r²SCAN", "program": "dft", "energy_above_hull_meV_per_atom": 140, "magnetic_order": "none"}, "notes_on_the_results": {"notes": ["Every transition is moved up by 0.78 eV, which makes the least direct gap 1.65 eV, as in HSE06. The band gap in HSE06 is 1.38 eV, and without phonons nothing is absorbed between the two.", "The transition across r²SCAN's least direct gap, at a point near k = (0.39, 0.38, 0.45), is weak: its Kane energy 2|p|²/m is 0.04 eV, as a mean over polarisations. No transition at that point up to 3.0 eV higher has a mean Kane energy of 1 eV.", "The polarisations' onsets lie close together: their spread, from where one reaches 1 per μm to where all do, is 0.04 eV.", "Up to 9 eV, the mean ε₂, smoothed by 0.1 eV, has peaks of 4.2 at 2.4 eV, 6.7 at 4.1 eV, 6.3 at 6.6 eV and 4.0 at 8.4 eV.", "Light of 589 nm lies above the direct gap, so the index there is the real part of a complex one, which we haven't tested and which can change fast with the wavelength. The mean index doesn't rise from 656 nm to 486, where it is 2.87 and 2.48, so it has no Abbe number.", "Sunlight (AM1.5G) offers 33.7 mA/cm² above the band gap of 1.38 eV, of which a film 500 nm thick on a mirror, with no reflection at its front, absorbs 23.4 by direct transitions. With only the radiative loss of a perfect absorber with that gap, a film's efficiency would be 23.1%.", "Spin–orbit coupling, which is left out, narrows the least direct gap by 0.07 eV, and may move the onsets by as much."]}, "run_times": {"this_property": ["HSE06 single point with band energies (11 atoms, 90 k-points, bands at 7 k-points): 27 s on 16 vCPUs (AMD EPYC).", "r²SCAN single point with independent-particle optics (11 atoms, 180 k-points, 90-point k-mesh for the optics, 105 bands, k·p interpolation between the k-points): 64 s on 4 vCPUs (AMD EPYC).", "r²SCAN single point with independent-particle optics (11 atoms, 180 k-points, 1 k-point for the optics, 21 empty bands): 23 s on 4 vCPUs (AMD EPYC).", "Together these used 13 vCPU-minutes."]}}